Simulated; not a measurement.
{"formula": "BeSnP2", "space_group": "I-42d", "property": "point defect", "of": {"defect": "Li on Be's site"}, "method": {"name": "r²SCAN supercell at one k-point, searched from several starting structures in PBEsol, corrected for its size, and set against HSE06's band edges", "program": "VASP 6.6.1, with our DFT code for the band edges and the permittivity, and pydefect 0.10.1 for the correction", "known_error": "Twenty-four acceptors' levels were 0.26 eV from measured ones on average, and mostly too deep; formation energies were 0.5 eV off for Schottky and Frenkel pairs, nearly all in halides, and a like calculation of neutral oxygen vacancies was 0.8 eV off."}, "notes": ["Charges from +1 to −1 were calculated, in a supercell of 48 atoms whose images lie 10.1 Å apart. There, at one mean-value k-point, away from Γ, VASP relaxed seven defect structures with PBEsol, and then, with r²SCAN, the best at each charge that the defect held. A relaxation stops, often at its first step in the second functional, once it is predicted to gain under 4 meV more in the first or 8 meV in the second, and that gain is counted. One that runs out of steps may have up to 50 meV left. The size correction (after Kumagai and Oba) uses a static permittivity of 11.7 to 11.8 by axis.", "Only the nearest neighbours are listed, so longer bonds may be left out.", "The remaining notes are on the crystal's structure and ground state.", "The gap in r²SCAN is typically 20 to 30% too narrow, by our tests."], "caution": "Some of these results are doubtful; see the notes after them.", "structure": {"cell": {"a": 5.408, "c": 10.874}, "sites": [["Be", "4a", 0, 0, 0], ["Sn", "4b", 0, 0, 0.5], ["P", "8d", 0.1986, 0.25, 0.125]], "relaxed_in": "r²SCAN", "starting_structure": "a calculated one from the Materials Project"}, "values": {"host_band_gap_eV": 1.64, "stable_charges": [0, -1], "transition_levels": [{"charges": "0/-1", "above_valence_band_eV": 0.04, "below_conduction_band_eV": 1.6, "kind": "shallow acceptor"}], "formation_energy_with_fermi_level_at_valence_band_top_eV": {"0": 1.61, "-1": 1.66}, "formation_energy_with_fermi_level_in_mid_gap_eV": 0.83, "growth_for_these_energies": {"favours_the_defect": "most", "chemical_potentials_from_elements_at_0_K_eV": {"Li": -1.11, "Be": -0.89}, "in_equilibrium_with": ["solid BeP₂ from the Materials Project", "solid LiP₂ (structure by analogy)"]}}, "ground_state": {"method": "r²SCAN", "program": "our DFT code", "energy_above_hull_meV_per_atom": 5, "magnetic_order": "none"}, "notes_on_the_results": {"notes": ["Aligned by the mean electrostatic potential, HSE06's valence-band top lies 0.28 eV below r²SCAN's, and its conduction-band bottom 0.14 eV above r²SCAN's, whose gap is 1.21 eV with the supercell's settings. These values leave out spin–orbit coupling, which narrows the ground state's gap by 0.03 eV. Unless it is said below, a deep level stays put while those edges move, so its depth changes by that edge's shift.", "The level (0/−1) is shallow: no deeper state of its hole was found by a search that began in PBEsol, and a hydrogen-like model with a calculated band mass of 0.41 free-electron masses binds it by roughly 0.041 eV.", "At a charge of −1, it has 4 P at 2.35 Å, where Be had 4 P at 2.20 Å.", "These energies put the crystal 5 meV per atom above its competing phases of other formulas, which is within the functional's error, so it is taken as level with them, which narrows the chemical potentials' range or fixes them.", "With the Fermi level at the valence-band top, the formation energy is 2.24 eV at a charge of +1. By these runs that charge is never stable, and in a larger cell the defect may not keep it."]}, "run_times": {"this_property": ["Our DFT code, r²SCAN single point (8 atoms, 75 k-points): 6 s on 4 vCPUs (Intel Xeon Platinum 8488C).", "Our DFT code, HSE06 single point with band energies (8 atoms, 5×5×5 k-mesh, bands at 3 k-points): 62 s on 16 vCPUs (AMD EPYC).", "Our DFT code, r²SCAN single point with band energies (8 atoms, 147 k-points, bands at 4 k-points): 7 s on 4 vCPUs (AMD EPYC).", "Our DFT code, r²SCAN DFPT Γ-point phonons, permittivity and Born charges with their ground state (8 atoms, 147 k-points, 8×8×8 k-mesh for the density and further k-points of its own for the field's response): 29 s on 16 vCPUs (AMD EPYC).", "pydefect, finite-size charge corrections, 7 runs: 2 to 3 s each on 4 vCPUs, summing to 16 s.", "Its runs, timed or not, include those on the perfect crystal, and any on an element, but not those behind its hull of competing phases."]}}